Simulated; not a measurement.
{"formula": "Al4C2SeS", "space_group": "I-4", "property": "shifts of the vibrations at Γ with pressure", "method": {"name": "harmonic modes at Γ, from force constants by perturbation theory in r²SCAN, in cells with 2% less and more volume, with the shape and atoms relaxed", "program": "The DFT code, with our own scripts for the modes and their slopes", "known_error": "In our tests on 14 insulators without moments, half of 62 measured slopes, all under 10 cm⁻¹ per GPa, were met within 0.4, and nine in ten within 1.1."}, "notes": ["A Grüneisen parameter is −d ln ν/d ln V, and a slope is that times the frequency over the bulk modulus, both at zero pressure and 0 K.", "Polar modes are taken at their transverse frequencies.", "In our tests, two codes' Grüneisen parameters differed by up to 0.15 for lines above 170 cm⁻¹, and mostly by up to 0.4 for those from 90 to 150, and none under 90 was compared.", "The remaining notes are on the crystal's structure and ground state.", "The gap in r²SCAN is typically 20 to 30% too narrow, by our tests."], "structure": {"cell": {"a": 5.099, "c": 9.741}, "sites": [["Al", "8g", 0.1685, 0.2448, 0.1273], ["C", "2a", 0, 0, 0], ["C", "2c", 0, 0.5, 0.25], ["Se", "2b", 0, 0, 0.5], ["S", "2d", 0, 0.5, 0.75]], "relaxed_in": "r²SCAN", "starting_structure": "a calculated one from the Open Quantum Materials Database"}, "values": {"highest_mode_slope_cm-1_per_GPa": 8.5, "highest_mode_gruneisen_parameter": 1.29, "least_gruneisen_parameter_of_modes_from_50_cm-1": -0.2, "modes": [{"frequency_cm-1": 174, "symmetry": "E", "allowed_in": "Raman and infrared", "gruneisen_parameter": -0.2, "slope_cm-1_per_GPa": -0.3, "kinetic_energy_and_motion": "Al 53%, Se 32%"}, {"frequency_cm-1": 203, "symmetry": "B", "allowed_in": "Raman and infrared", "gruneisen_parameter": 0.61, "slope_cm-1_per_GPa": 1.1, "kinetic_energy_and_motion": "Se 61%, Al 25%"}, {"frequency_cm-1": 267, "symmetry": "E", "allowed_in": "Raman and infrared", "gruneisen_parameter": 1.24, "slope_cm-1_per_GPa": 2.9, "kinetic_energy_and_motion": "Al 64%, Se 23%"}, {"frequency_cm-1": 279, "symmetry": "B", "allowed_in": "Raman and infrared", "gruneisen_parameter": 0.43, "slope_cm-1_per_GPa": 1.0, "kinetic_energy_and_motion": "S 50%, Al 40%"}, {"frequency_cm-1": 308, "symmetry": "E", "allowed_in": "Raman and infrared", "gruneisen_parameter": 1.28, "slope_cm-1_per_GPa": 3.4, "kinetic_energy_and_motion": "Al 57%, S 26%"}, {"frequency_cm-1": 324, "symmetry": "E", "allowed_in": "Raman and infrared", "gruneisen_parameter": 1.55, "slope_cm-1_per_GPa": 4.4, "kinetic_energy_and_motion": "Al 50%, S 44%"}, {"frequency_cm-1": 334, "symmetry": "B", "allowed_in": "Raman and infrared", "gruneisen_parameter": 1.6, "slope_cm-1_per_GPa": 4.6, "kinetic_energy_and_motion": "Al 71%, S 27%"}, {"frequency_cm-1": 357, "symmetry": "B", "allowed_in": "Raman and infrared", "gruneisen_parameter": 1.02, "slope_cm-1_per_GPa": 3.2, "kinetic_energy_and_motion": "Al 92%"}, {"frequency_cm-1": 371, "symmetry": "A", "allowed_in": "Raman", "gruneisen_parameter": 1.04, "slope_cm-1_per_GPa": 3.4, "kinetic_energy_and_motion": "Al 100%"}, {"frequency_cm-1": 396, "symmetry": "A", "allowed_in": "Raman", "gruneisen_parameter": 0.82, "slope_cm-1_per_GPa": 2.8, "kinetic_energy_and_motion": "Al 100%"}, {"frequency_cm-1": 506, "symmetry": "A", "allowed_in": "Raman", "gruneisen_parameter": 1.03, "slope_cm-1_per_GPa": 4.5, "kinetic_energy_and_motion": "Al 100%"}, {"frequency_cm-1": 642, "symmetry": "E", "allowed_in": "Raman and infrared", "gruneisen_parameter": 1.2, "slope_cm-1_per_GPa": 6.7, "kinetic_energy_and_motion": "C 92%; stretches Al–C"}, {"frequency_cm-1": 713, "symmetry": "B", "allowed_in": "Raman and infrared", "gruneisen_parameter": 1.21, "slope_cm-1_per_GPa": 7.5, "kinetic_energy_and_motion": "C 95%; stretches Al–C"}, {"frequency_cm-1": 715, "symmetry": "E", "allowed_in": "Raman and infrared", "gruneisen_parameter": 1.27, "slope_cm-1_per_GPa": 7.9, "kinetic_energy_and_motion": "C 75%, Al 24%; stretches Al–C"}, {"frequency_cm-1": 760, "symmetry": "B", "allowed_in": "Raman and infrared", "gruneisen_parameter": 1.29, "slope_cm-1_per_GPa": 8.5, "kinetic_energy_and_motion": "C 77%, Al 23%; stretches Al–C"}], "bulk_modulus_GPa": 115, "percent_change_of_axes_for_1_percent_of_volume": {"a": 0.34, "c": 0.33}}, "ground_state": {"method": "r²SCAN", "program": "dft", "energy_above_hull_meV_per_atom": 8, "magnetic_order": "none"}, "notes_on_the_results": {"notes": ["A separate calculation of its harmonic spectrum, by frozen waves, found no imaginary mode at its own wavevectors."]}, "run_times": {"this_property": ["r²SCAN relaxation in a fixed cell, 3 runs (8 atoms, 300 k-points): from 8 s (1 step) to 38 s (3 steps) on 4 vCPUs, summing to 59 s.", "r²SCAN relaxation in a fixed cell, 2 runs (8 atoms, 300 k-points): 6 s (2 steps) and 6 s (1 step) on 16 vCPUs (AMD EPYC).", "r²SCAN DFPT Γ-point phonons with their ground state, 3 runs (8 atoms, 128 k-points): 11 to 14 s each on 16 vCPUs (AMD EPYC), summing to 37 s.", "Together these used 17 vCPU-minutes."]}}